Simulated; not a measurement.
{"formula": "Sr2Ca(BO3)2", "space_group": "R-3m", "property": "band gap", "method": {"name": "HSE06, without phonons or spin–orbit coupling, but for the values that name the coupling", "program": "dft", "known_error": "In our tests on crystals other than halides to which it gave 4 to 6 eV, HSE06 missed 14 measured band gaps by 0.4 eV on average, nearly always too narrow, and 28 edges of absorption by as much, either way."}, "caution": "The crystal's structure or ground state is in some doubt; see the notes after the results.", "values": {"band_gap_eV": 5.22, "gap_type": "direct", "valence_top_at": "Γ", "conduction_bottom_at": "Γ", "least_direct_gap_eV": 5.22, "band_gap_with_spin_orbit_eV": 5.22}, "structure": {"cell": {"a": 5.293, "c": 17.506}, "sites": [["Sr", "6c", 0, 0, 0.2103], ["Ca", "3a", 0, 0, 0], ["B", "6c", 0, 0, 0.4224], ["O", "18h", 0.1504, 0.8496, 0.5773]], "relaxed_in": "r²SCAN", "starting_structure": "a calculated one from the Open Quantum Materials Database"}, "ground_state": {"method": "r²SCAN", "program": "dft", "energy_above_hull_meV_per_atom": 30, "band_gap_eV": 4.18, "magnetic_order": "none"}, "notes_on_the_results": {"notes": ["Spin–orbit coupling doesn't change the gap in r²SCAN on this structure, and so is taken not to change HSE06's.", "The remaining notes are on the crystal's structure and ground state.", "Another structure of this formula, one from OQMD in space group C2/m, lies 27 meV per atom below the crystal."]}, "run_times": {"this_property": ["HSE06 single point with band energies (11 atoms, 50 k-points, bands at 1 k-point): 7 s on 16 vCPUs (AMD EPYC).", "r²SCAN+SOC single point with band energies (11 atoms, 108 k-points, with a search for the band edges over many further k-points): 7 s on 16 vCPUs (AMD EPYC).", "Together these used 3.7 vCPU-minutes.", "Of these, the runs added for a study of the band edges with spin–orbit coupling (methods run: r²SCAN+SOC) used 1.9 vCPU-minutes.", "A calculation may also rest on runs that weren't added for it."]}}